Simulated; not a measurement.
{"formula": "Nb6IrAu", "space_group": "Pm-3", "property": "relaxed structure and formation energy", "method": {"name": "r²SCAN", "program": "our DFT code", "known_error": "On alloys and other crystals with few anions or none in our tests, it missed measured formation enthalpies by 0.05 eV per atom and volumes by 1.5% on average. Its competing phases and elements may have used one too. Put on one zero, their energies agreed within 0.13 meV per atom in nine of ten, but about one magnetic run in fifty ended in another state."}, "notes": ["A learned potential took the relaxation's first steps, and DFT finished it. No distortion of lower symmetry was looked for, except any that an order of spins or orbitals brings, so the crystal may be unstable against one.", "The values with spin–orbit coupling rest on a further run, with no atom moved. All the others leave it out. In our tests on six compounds, our DFT code and VASP differed by 0.01 eV per atom on average in the coupling's effect on the formation energy.", "The hull is built from a list of measured and predicted phases of these elements, in the same method. Most of those were relaxed by a learned potential and then loosely by DFT, which in a few left the potential's cell as it was.", "In our tests the cohesive energies of 22 transition metals missed by 0.4 eV per atom on average, and a compound carries its elements' errors in proportion.", "The states at the Fermi level are averaged over about 0.1 eV.", "The formation energy is relative to bcc Nb, fcc Ir and fcc Au.", "Our list of phases has no other structure of this formula, so none was compared."], "values": {"formation_energy_eV_per_atom": -0.309, "energy_above_hull_meV_per_atom": 2, "cohesive_energy_eV_per_atom": 6.45, "band_gap_eV": 0.0, "states_at_fermi_level_per_eV_per_atom": 0.81, "unenhanced_sommerfeld_coefficient_mJ_per_K2_per_mol_of_atoms": 1.9, "density_g_per_cm3": 11.31, "volume_Å3_per_atom": 17.37, "magnetic_order": "none", "formation_energy_with_spin_orbit_eV_per_atom": -0.331, "band_gap_with_spin_orbit_eV": 0.0, "states_at_fermi_level_with_spin_orbit_per_eV_per_atom": 0.79, "dimensions_of_bonding": 3, "is_polar": false, "nearest_neighbours_Å": {"Nb–Nb": 2.54, "Nb–Ir": 2.88, "Nb–Au": 2.91}, "neighbours": {"Nb": "10 Nb (1 at 2.54, 1 at 2.64 and 8 at 3.17 Å), 2 Ir at 2.88 Å and 2 Au at 2.91 Å", "Ir": "12 Nb at 2.88 Å [icosahedron]", "Au": "12 Nb at 2.91 Å [icosahedron]"}, "lowest_mixture_of_other_formulas": [{"formula": "Nb3Ir", "space_group": "Pm-3n", "share_of_atoms": 0.5, "formation_energy_eV_per_atom": -0.487, "structure_is_from": "the Materials Project"}, {"formula": "Nb13Au3", "space_group": "Pmmm", "share_of_atoms": 0.353, "formation_energy_eV_per_atom": -0.11, "structure_is_by_analogy": true}, {"formula": "Nb3Au2", "space_group": "I4/mmm", "share_of_atoms": 0.147, "formation_energy_eV_per_atom": -0.193, "structure_is_from": "the Materials Project"}], "energy_above_that_mixture_meV_per_atom": 2}, "structure": {"cell": {"a": 5.18}, "sites": [["Nb", "6f", 0.245, 0, 0.5], ["Ir", "1a", 0, 0, 0], ["Au", "1b", 0.5, 0.5, 0.5]], "relaxed_in": "r²SCAN", "before_relaxation": {"source": "a calculated one, made by putting other elements into a structure from the Materials Project or the Crystallography Open Database and relaxing it with the learned potential PET-OMat", "space_group": "Pm-3", "cell": {"a": 5.212}, "sites": [["Nb", "6f", 0.2458, 0, 0.5], ["Ir", "1a", 0, 0, 0], ["Au", "1b", 0.5, 0.5, 0.5]]}}, "notes_on_the_results": {"notes": ["No lower state came from starting with parallel or opposed spins."]}, "run_times": {"relaxation_and_ground_state": ["The learned potential PET-MAD, first guess at the structure, which DFT may not use (8 atoms): 12 s on 4 vCPUs (Intel Xeon).", "Our DFT code, r²SCAN single point, 9 runs (8 atoms): from 6 s (250 k-points, light settings) to 24 s (250 k-points, spin-polarised, light settings) on 4 vCPUs (AMD EPYC), summing to 1.9 min.", "Our DFT code, r²SCAN single point, 3 runs (16 atoms, spin-polarised, light settings): from 12 s (5×5×5 k-mesh) to 21 s (128 k-points) on 16 vCPUs (AMD EPYC), summing to 47 s.", "Our DFT code, r²SCAN relaxation (8 atoms, 250 k-points, 5 steps): 11 s on 4 vCPUs (AMD EPYC).", "Our DFT code, r²SCAN single point with band energies (8 atoms, 432 k-points, bands at 100 k-points): 16 s on 4 vCPUs (AMD EPYC).", "Our DFT code, r²SCAN single point with density of states (8 atoms, 128 k-points, 1,024-point k-mesh for the density of states): 12 s on 4 vCPUs (AMD EPYC).", "Our DFT code, r²SCAN+SOC single point with density of states (8 atoms, 128 k-points, 1,024-point k-mesh for the density of states): 14 s on 16 vCPUs (AMD EPYC).", "Together these used 27 vCPU-minutes."]}}